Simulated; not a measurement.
{"property": "XPS core-level shifts at a defect", "host": "Hf₀.₅Zr₀.₅O₂ in hafnia's polar orthorhombic form, with Hf and Zr in alternate (001) planes", "formula": "HfZrO4", "space_group": "Pc", "defect": "Ga on a site of Hf next to N on a site of O", "symbol": "Ga_Hf–N_O(+2)", "charge": 2, "series": ["Core-level shifts of Ga in Hf₀.₅Zr₀.₅O₂ in hafnia's polar orthorhombic form, with Hf and Zr in alternate (001) planes", "Core-level shifts of N in Hf₀.₅Zr₀.₅O₂ in hafnia's polar orthorhombic form, with Hf and Zr in alternate (001) planes", "Core-level shifts of the host's atoms around a guest on a site of Hf next to N on a site of O in Hf₀.₅Zr₀.₅O₂ in hafnia's polar orthorhombic form, with Hf and Zr in alternate (001) planes"], "method": "Every value is calculated by DFT, and not measured, in the plane-wave PAW program VASP 6.6.1. The cell has 144 sites, on a lattice from r²SCAN in our DFT code, with one mean-value k-point, a cutoff of 410 eV, a finer grid for the density than usual and the PAW files Ga_d_GW, Hf_sv_GW, N, O and Zr_sv. The start is the lowest state of this charge in an earlier search of many sites, shapes and spins, in r²SCAN and HSE06. Its relaxation is in the meta-GGA r²SCAN, as a closed shell. That state's bonds, charges and core levels are used to choose at most three atoms, within 5.5 Å of the defect. On that structure, r²SCAN, the screened hybrid HSE06 and the GGA PBEsol give each one's binding energy as the difference of two total energies (ΔSCF), without and with a whole core hole. Its electron leaves the cell, the valence electrons relax, and the atoms and the other core electrons are held. The hole has no spin, and there is no spin–orbit coupling. Such an energy holds a constant of the PAW file, so only its shift is given, from a reference in the same supercell. Our own code aligns each cell with the perfect one by its far atoms' core levels, and takes out the potential of a charged defect's images, as Kumagai and Oba's point charges (Phys. Rev. B 89, 195205) in the crystal's calculated static permittivity. Bader charges are from critic2, with the smooth valence density summed in the whole density's basins, so they can differ from all-electron ones. The warm-ups start from neutral atoms' density, which in a charged cell draws a harmless warning from VASP's mixer (BRMIX).", "definitions": "A positive shift is to a higher binding energy. It's that between two peaks of one sample, with one Fermi level, in the limit of few defects. A defect that moves the Fermi level also moves all the peaks together, which isn't counted. A charged defect's own potential is counted, with no screening by free carriers or by a nearby defect of the other sign. The initial-state part is from the Kohn–Sham core level in the ground state, and the screening part is the rest, which is negative where the electrons screen the hole better than at the reference. The final state is the one that an SCF with a closed shell reached, and there are no satellites, widths or intensities. Few atoms lie beside a dilute defect, so a shift doesn't show that its peak could be seen. A small v is a vacancy.", "lab_check": "This method missed its lab check, whose mark was a mean miss of 25%. On 36 shifts of a host's atom with one or two known bonds changed, r²SCAN's mean miss was 0.63 eV, or 56% of the measured shifts' mean size (59% in HSE06 and 52% in PBEsol). Of the 34 that were measured at 0.3 eV or more, it gave 33 the right sign and 1 almost no shift, but it gave the smaller shift of Si–H in silicon the wrong sign. All are lines of O, C, Si, Ge or As, so no metal's line was checked, and none was measured at a lone defect in a bulk crystal. They are of the same bond at a surface, at an interface or in a film, where its strain, screening and charge differ. Our shift was too large in 13 of the 14 where our defect was charged (mostly O–H), and too small in 15 of the 22 where it was neutral. On 6 shifts between two forms of a guest, mostly in heavily doped or implanted samples, r²SCAN's mean miss was 2.55 eV (89%), with every sign right. Most of that miss is from two shifts in SiO₂ between forms of opposite charge, which it made about 2.5 times too large.", "known_error": "In our tests in r²SCAN, a cell about twice as large moved 35 shifts at 16 charged defects by a mean 0.02 eV (1.5% of their mean size) and at most 0.08, and 12 shifts at 6 neutral ones by a mean 0.04 eV (6%) and at most 0.15, at a deep defect in silicon. A cutoff of 600 eV with harder PAW files for the light elements moved 20 shifts by a mean 0.01 eV (0.7%). Like atoms' core levels in the perfect cells differ by up to 0.04 eV, and mostly by under 0.01, so a shift of under 0.1 eV means little. Searching 61 defects again, with three times the random moves, found a lower state at 7 of their 183 stable charges (4%).", "lines": [{"line": "Ga 2p", "atom": "Ga1", "which": "the defect's own Ga", "neighbours_in_r²SCAN": "4 O at 1.85 to 2.02 Å and 1 N at 1.96 Å", "Bader_charge_in_r²SCAN_e": 1.91, "against": "the line of Ga_Hf(-1) in the same crystal", "shift_eV": {"r²SCAN": 0.28, "HSE06": 0.27, "PBEsol": 0.31}, "agreement_between_methods": "The three methods agree on the sign. They span 0.04 eV, or 14% of their mean size.", "parts_in_r²SCAN_eV": {"initial_state": 0.39, "screening": -0.11}, "alignment_and_images_included_in_r²SCAN_eV": 0.42, "reference_sites_in_r²SCAN": [{"neighbours": "6 O at 1.95 to 2.25 Å", "Bader_charge_e": 1.98}]}, {"line": "N 1s", "atom": "N2", "which": "the defect's own N", "neighbours_in_r²SCAN": "2 O at 1.44 to 1.47 Å, 1 Ga at 1.96 Å and 2 Zr at 2.44 to 2.84 Å", "Bader_charge_in_r²SCAN_e": -0.22, "against": "the line of N_O(-1) in the same crystal", "shift_eV": {"r²SCAN": 6.37, "HSE06": 6.47, "PBEsol": 6.1}, "agreement_between_methods": "The three methods agree on the sign. They span 0.37 eV, or 6% of their mean size.", "parts_in_r²SCAN_eV": {"initial_state": 5.88, "screening": 0.49}, "alignment_and_images_included_in_r²SCAN_eV": 0.34, "reference_sites_in_r²SCAN": [{"neighbours": "2 Hf at 2.09 to 2.18 Å, 2 Zr at 2.10 to 2.17 Å and 4 O at 2.57 to 2.69 Å", "Bader_charge_e": -1.67}]}, {"line": "O 1s", "atom": "O4", "which": "the O whose bonds the defect changes most, or one of several such, which is on or near a site of its own, 1.5 Å from the nearest part of the defect", "neighbours_in_r²SCAN": "1 N at 1.47 Å, 1 Hf at 2.25 Å and 2 Zr at 2.26 to 2.30 Å", "Bader_charge_in_r²SCAN_e": -0.92, "against": "the line of O on the same kind of site in the perfect crystal", "shift_eV": {"r²SCAN": 2.24, "HSE06": 2.28, "PBEsol": 2.2}, "shift_from_the_mean_line_of_all_its_sites_eV": {"r²SCAN": 2.46, "HSE06": 2.51, "PBEsol": 2.42}, "agreement_between_methods": "The three methods agree on the sign. They span 0.08 eV, or 4% of their mean size.", "parts_in_r²SCAN_eV": {"initial_state": 2.21, "screening": 0.03}, "alignment_and_images_included_in_r²SCAN_eV": 0.2, "reference_sites_in_r²SCAN": [{"is_this_atom's": true, "share": 0.25, "neighbours": "2 Hf at 2.12 to 2.24 Å and 2 Zr at 2.15 to 2.26 Å", "Bader_charge_e": -1.34, "shift_from_the_mean_eV": 0.21}, {"share": 0.25, "neighbours": "2 Hf at 2.13 to 2.25 Å and 2 Zr at 2.13 to 2.26 Å", "Bader_charge_e": -1.35, "shift_from_the_mean_eV": 0.23}, {"share": 0.25, "neighbours": "2 Hf at 2.04 to 2.13 Å and 1 Zr at 2.17 Å", "Bader_charge_e": -1.33, "shift_from_the_mean_eV": -0.22}, {"share": 0.25, "neighbours": "2 Zr at 2.04 to 2.16 Å and 1 Hf at 2.13 Å", "Bader_charge_e": -1.32, "shift_from_the_mean_eV": -0.22}]}], "structure_in_r²SCAN": {"shape": "One Ga lies 0.53 Å from a 7-fold site of Hf, with 4 O at 1.85 to 2.02 Å and 1 N at 1.96 Å. One N lies between the sites, with 2 O at 1.44 to 1.47 Å, 1 Ga at 1.96 Å and 2 Zr at 2.44 to 2.84 Å. A 4-fold site of O is empty, 2.50 Å from the Ga and 1.52 Å from the N. Those two atoms are 1.96 Å apart. The empty site of O is of kind 1 of 4, which has 2 Hf at 2.12 to 2.24 Å and 2 Zr at 2.15 to 2.26 Å in the perfect crystal.", "largest_force_eV_per_Å": 0.03, "triplet_above_the_closed_shell_at_this_structure_and_k_point_eV": 3.79, "nearest_and_most_shifted_atoms": {"columns": "atom, x, y and z (Å from the defect's middle), Bader charge (e), and initial-state shift (eV; Ga 2p, Hf 4f, N 1s, O 1s and Zr 3d) from its own site in the perfect crystal, or for one of the defect's own atoms from its reference", "rows": ["Ga1 0.432 0.564 -1.218 +1.91 +0.39", "N2 0.502 -0.032 0.649 -0.22 +5.88", "O3 0.912 1.136 1.384 -0.90 +2.18", "O4 1.711 -0.864 0.698 -0.92 +2.21", "O5 -0.456 2.163 -1.478 -1.31 +0.40", "O6 1.509 -0.907 -1.934 -1.34 +0.28", "O7 2.137 1.515 -1.472 -1.31 +0.30", "O8 -1.157 -0.529 -1.825 -1.35 +0.46", "Hf9 -2.229 -1.987 -0.733 +2.64 +0.20", "O10 -1.563 -2.733 1.098 -1.34 +0.48", "O11 -3.310 -0.750 0.565 -1.35 +0.16", "Zr12 0.246 -2.026 2.030 +2.65 +0.28", "Zr13 -2.571 0.590 1.990 +2.66 +0.10", "O14 -1.134 -0.564 3.023 -1.36 +0.35", "O15 -1.582 2.076 1.044 -1.32 +0.48", "Zr16 2.930 0.529 2.003 +2.68 +0.33", "Zr17 0.082 3.156 1.868 +2.69 +0.69", "O18 -0.476 -2.936 3.725 -1.31 +0.47", "Zr19 -2.480 -4.529 1.830 +2.69 +0.53"]}, "references": {"Ga_Hf(-1)": "One Ga lies on a 7-fold site of Hf, with 6 O at 1.95 to 2.25 Å.", "N_O(-1)": "One N lies on a 4-fold site of O, with 2 Hf at 2.09 to 2.18 Å, 2 Zr at 2.10 to 2.17 Å and 4 O at 2.57 to 2.69 Å. The site of O that holds N is of kind 1 of 4, which has 2 Hf at 2.12 to 2.24 Å and 2 Zr at 2.15 to 2.26 Å in the perfect crystal."}, "primitive_cell_Å": ["0.0000 5.0511 0.0000", "-0.0077 0.0000 5.0781", "5.2654 0.0000 -0.0080"], "supercell_matrix": [[-2, 1, -1], [1, -2, -1], [-1, -2, 1]], "nearest_image_Å": 12.5}, "run_times": ["r²SCAN relaxation in VASP, with core levels and a triplet's single point, 3 runs (144 atoms): 716 to 1,090 s each on 16 vCPUs (AMD EPYC, Intel Xeon).", "r²SCAN relaxation of the perfect cell in VASP, with core levels (144 atoms): 273 s on 16 vCPUs (Intel Xeon).", "r²SCAN single point in VASP, and its Bader charges in critic2, 4 runs (144 atoms): 282 to 451 s each on 16 vCPUs (AMD EPYC, Intel Xeon).", "r²SCAN single points without a core hole and with each, in VASP, from a semilocal warm-up, 4 runs (144 atoms): 418 to 1,306 s each on 16 vCPUs (AMD EPYC, Intel Xeon).", "HSE06 single point without a core hole, in VASP, from a semilocal warm-up, 4 runs (144 atoms): 1,394 to 3,234 s each on 16 vCPUs (AMD EPYC, Intel Xeon).", "HSE06 single point with a core hole, in VASP, from a semilocal warm-up, 9 runs (144 atoms): 1,378 to 1,875 s each on 16 vCPUs (AMD EPYC, Intel Xeon).", "PBEsol single points without a core hole and with each, in VASP, from a semilocal warm-up, 4 runs (144 atoms): 289 to 415 s each on 16 vCPUs (AMD EPYC).", "PBEsol single point without a core hole, in VASP, from a semilocal warm-up (144 atoms): 182 s on 16 vCPUs (AMD EPYC)."]}